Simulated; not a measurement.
{"formula": "SnSO4", "space_group": "P-1", "property": "phonon spectrum", "method": {"name": "harmonic phonons by finite displacements in r²SCAN+rVV10", "program": "The DFT code for the forces and phonopy 4.13 for the dynamical matrices, with our own scripts for the force constants, their interpolation and the sums", "known_error": "In our tests of r²SCAN on insulators without moments, the highest optical frequency at Γ, without any longitudinal shift, was typically 1.3% from the measured one (91 crystals) and the entropy at 298 K 1.2% (62), with nine in ten within about 6 and 4%, but one soft polar mode was 30% too low. Those tests had phonopy's usual interpolation, and not this one, which hasn't been tested against measurement. It's least sure for the softest sound waves, which it can make too stiff or too soft, and so for the displacements, above all in layers, chains or molecules."}, "notes": ["The force constants are from frozen waves at 8 distinct wavevectors, on a superlattice that is at least 9 Å across. One further wave was calculated apart, and the interpolation doesn't use it.", "The LO–TO splitting is from Born charges and ε∞ found by perturbation theory with r²SCAN.", "The optical frequencies at Γ are without the shift of the longitudinal modes.", "The sums over the modes are given whether or not the crystal survives to each temperature, and leave out anharmonicity and thermal expansion.", "An instability between the calculated wavevectors could be missed, as could a weak one to a uniform strain.", "The Debye temperature is that of a Debye spectrum with the same mean frequency, and can lie far from the usual one, which rests on the sound waves.", "Wavevectors q are in the reciprocal axes of the conventional cell.", "The values leave out spin–orbit coupling.", "The remaining notes are on the crystal's structure and ground state.", "A crystal with this formula and space group has been made, but this one began from another, predicted structure, and needn't have the same arrangement of atoms.", "The gap in r²SCAN+rVV10 is typically 20 to 30% too narrow, by our tests."], "caution": "Some of these results are doubtful; see the notes after them.", "structure": {"cell": {"a": 4.742, "b": 5.231, "c": 6.97, "alpha": 89.58, "beta": 83.99, "gamma": 86.05}, "sites": [["Sn", "2i", 0.2412, 0.33, 0.2451], ["S", "2i", 0.2562, 0.1203, 0.7408], ["O", "2i", 0.2041, 0.303, 0.5832], ["O", "2i", 0.1168, 0.2315, 0.9213], ["O", "2i", 0.152, 0.8651, 0.6995], ["O", "2i", 0.4318, 0.9258, 0.2492]], "relaxed_in": "r²SCAN+rVV10", "starting_structure": "a calculated one from the Alexandria database"}, "values": {"has_imaginary_modes": false, "highest_frequency_cm-1": 1230, "optical_frequencies_at_gamma_cm-1": [58, 63, 83, 84, 95, 114, 116, 136, 143, 153, 158, 167, 174, 245, 251, 398, 412, 478, 478, 564, 583, 592, 596, 632, 632, 982, 984, 1016, 1023, 1067, 1078, 1142, 1143], "highest_longitudinal_frequency_at_gamma_cm-1": 1230, "frequencies_at_zone_boundary_cm-1": {"q = (0, 0, 1/2)": [33, 45, 51, 54, 70, 83, 103, 118, 118, 126, 133, 156, 161, 178, 206, 210, 248, 258, 405, 406, 475, 482, 573, 581, 594, 594, 633, 633, 983, 984, 1016, 1024, 1061, 1098, 1176, 1204], "q = (0, 1/2, 0)": [37, 47, 52, 75, 79, 87, 110, 114, 133, 135, 135, 147, 157, 165, 172, 189, 295, 298, 398, 411, 462, 472, 566, 581, 590, 594, 645, 647, 986, 988, 1022, 1024, 1072, 1102, 1139, 1214], "q = (1/2, 0, 0)": [42, 60, 63, 70, 74, 85, 97, 104, 125, 129, 144, 149, 163, 170, 199, 207, 269, 273, 395, 416, 457, 468, 570, 578, 590, 595, 639, 644, 982, 985, 1039, 1068, 1072, 1107, 1133, 1174], "q = (1/2, 1/2, 0)": [43, 52, 56, 74, 74, 82, 87, 115, 130, 136, 141, 151, 161, 163, 168, 175, 259, 260, 398, 416, 472, 488, 570, 577, 599, 602, 639, 640, 982, 982, 1043, 1043, 1076, 1085, 1137, 1146], "q = (1/2, 0, 1/2)": [49, 55, 67, 74, 88, 95, 106, 127, 128, 138, 143, 154, 164, 176, 215, 224, 270, 278, 404, 411, 461, 463, 570, 573, 592, 594, 640, 642, 984, 985, 1036, 1047, 1070, 1112, 1160, 1188], "q = (1/2, 1/2, 1/2)": [52, 58, 66, 78, 94, 94, 108, 110, 124, 135, 142, 156, 157, 176, 196, 201, 257, 267, 403, 415, 477, 480, 570, 573, 598, 602, 639, 640, 982, 982, 1032, 1041, 1078, 1086, 1155, 1160], "q = (0, 1/2, 1/2)": [52, 54, 68, 69, 92, 95, 113, 123, 126, 136, 136, 157, 169, 184, 191, 199, 295, 301, 405, 406, 462, 467, 572, 578, 591, 592, 644, 646, 987, 989, 1021, 1026, 1063, 1123, 1163, 1192]}, "dispersion_cm-1": {"(ζ, 0, 0)": {"ζ = 0": [0, 0, 0, 58, 63, 83, 84, 95, 114, 116, 143, 153, 157, 167, 167, 217, 250, 251, 398, 412, 478, 481, 564, 583, 596, 598, 632, 643, 982, 984, 1016, 1067, 1074, 1102, 1142, 1170], "ζ = 1/4*": [29, 33, 59, 63, 79, 83, 86, 102, 113, 124, 143, 154, 160, 167, 180, 215, 259, 263, 396, 414, 467, 475, 567, 581, 593, 597, 636, 643, 982, 985, 1029, 1069, 1072, 1102, 1139, 1171], "ζ = 1/2": [42, 60, 63, 70, 74, 85, 97, 104, 125, 129, 144, 149, 163, 170, 199, 207, 269, 273, 395, 416, 457, 468, 570, 578, 590, 595, 639, 644, 982, 985, 1039, 1068, 1072, 1107, 1133, 1174]}, "(0, ζ, 0)": {"ζ = 0": [0, 0, 0, 58, 63, 83, 84, 95, 114, 118, 143, 147, 153, 167, 173, 176, 251, 303, 398, 412, 478, 479, 565, 583, 593, 596, 632, 649, 984, 986, 1016, 1026, 1067, 1096, 1142, 1217], "ζ = 1/4*": [23, 33, 52, 58, 74, 85, 101, 104, 119, 125, 143, 148, 155, 165, 175, 182, 274, 300, 398, 411, 470, 475, 565, 582, 591, 595, 638, 650, 985, 987, 1019, 1025, 1069, 1099, 1141, 1215], "ζ = 1/2": [37, 47, 52, 75, 79, 87, 110, 114, 133, 135, 135, 147, 157, 165, 172, 189, 295, 298, 398, 411, 462, 472, 566, 581, 590, 594, 645, 647, 986, 988, 1022, 1024, 1072, 1102, 1139, 1214]}, "(0, 0, ζ)": {"ζ = 0": [0, 0, 0, 58, 63, 84, 95, 114, 116, 136, 143, 153, 157, 167, 174, 223, 251, 258, 398, 412, 478, 479, 570, 583, 592, 596, 632, 633, 983, 984, 1016, 1023, 1067, 1115, 1142, 1214], "ζ = 1/4*": [19, 22, 48, 58, 70, 81, 98, 114, 116, 132, 137, 153, 158, 176, 189, 219, 250, 257, 400, 410, 476, 481, 571, 582, 592, 596, 633, 633, 982, 984, 1016, 1023, 1064, 1105, 1160, 1211], "ζ = 1/2": [33, 45, 51, 54, 70, 83, 103, 118, 118, 126, 133, 156, 161, 178, 206, 210, 248, 258, 405, 406, 475, 482, 573, 581, 594, 594, 633, 633, 983, 984, 1016, 1024, 1061, 1098, 1176, 1204]}}, "density_of_states": {"bin_width_cm-1": 100, "percent_of_modes": [18, 25, 7, 1, 10, 11, 6, 0, 0, 6, 9, 7, 0]}, "mean_frequency_cm-1": 454, "mean_frequency_by_element_cm-1": {"Sn": 105, "S": 672, "O": 486}, "debye_temperature_of_the_mean_frequency_K": 871, "widest_gap_cm-1": 323, "branch_groups": [{"branches": 16, "range_cm-1": [0, 238], "kinetic_energy_percent": {"O": 54, "Sn": 35, "S": 11}}, {"branches": 2, "range_cm-1": [245, 303], "kinetic_energy_percent": {"O": 74, "Sn": 17}}, {"branches": 2, "range_cm-1": [395, 417], "kinetic_energy_percent": {"O": 99}}, {"branches": 2, "range_cm-1": [457, 488], "kinetic_energy_percent": {"O": 98}}, {"branches": 4, "range_cm-1": [564, 602], "kinetic_energy_percent": {"O": 77, "S": 23}}, {"branches": 2, "range_cm-1": [628, 658], "kinetic_energy_percent": {"O": 76, "S": 23}}, {"branches": 2, "range_cm-1": [981, 989], "kinetic_energy_percent": {"O": 97}}, {"branches": 6, "range_cm-1": [1016, 1230], "kinetic_energy_percent": {"O": 56, "S": 44}}], "zero_point_energy_meV_per_atom": 84.4, "vibrational_free_energy_meV_per_atom": {"50 K": 84, "100 K": 81, "200 K": 68, "298 K": 49, "600 K": -44, "1000 K": -218}, "vibrational_entropy_J_per_K_mol_atoms": {"50 K": 3.0, "100 K": 8.0, "200 K": 16.0, "298 K": 22.2, "600 K": 35.8, "1000 K": 47.4}, "isochoric_heat_capacity_J_per_K_mol_atoms": {"50 K": 5.1, "100 K": 9.3, "200 K": 13.9, "298 K": 16.9, "600 K": 21.7, "1000 K": 23.6}, "isochoric_specific_heat_at_298_K_J_per_g_K": 0.472, "mean_on_site_force_constant_N_per_m": {"Sn": 118, "S": 1181, "O": 341}, "rms_displacement_along_one_axis_at_298_K_Å": {"Sn": 0.122, "S": 0.104, "O": 0.141}, "rms_displacement_along_one_axis_at_0_K_Å": {"Sn": 0.044, "S": 0.045, "O": 0.068}, "rms_displacement_by_axis_at_298_K_Å": {"Sn": {"a": 0.119, "b": 0.111, "c": 0.133}, "S": {"a": 0.106, "b": 0.103, "c": 0.101}, "O": {"a": 0.145, "b": 0.13, "c": 0.147}}}, "measured": ["Measured on SnSO4 (Pnma): standard entropy 33.12 cal/(mol K), or 23.1 J/(K·mol of atoms) (298 K).", "Measured on SnSO4 (Pnma): standard entropy 33.12 cal/(mol K) (298 K)."], "ground_state": {"method": "r²SCAN+rVV10", "program": "dft", "energy_above_hull_meV_per_atom": 63, "magnetic_order": "none"}, "notes_on_the_results": {"notes": ["For the interpolation, each force constant, apart from the dipoles' part, which is summed by Ewald's method, is shared among its pair's periodic images, with weights that fall as the seventh power of their distance, and the shares are then adjusted to meet Born and Huang's conditions of rotational invariance and zero stress. That leaves the modes at the superlattice's own wavevectors as they were calculated.", "Calculated apart, the lowest mode is 27 cm⁻¹ at q = (1/5, 1/5, 0), where the interpolation gives 29.", "The zone's boundary is listed only where a wave doubles the cell. The softest mode there has 52% of its kinetic energy on Sn, 32% on O and 15% on S. O moves furthest.", "The displacements are rough, since they rest on long waves that slide layers, chains or molecules past one another.", "The dispersion's lines are in the reciprocal axes of the conventional cell, and run from Γ up to the wave that doubles the primitive cell. A point with * is interpolated, which is least sure for the lowest branches, and can make a real mode imaginary, or an imaginary one real. At ζ = 0 the longitudinal modes have their shift for that direction. On a superlattice under 10 Å across, a low mode with * can be off by half or more, as one was in our test of HfVGe.", "The remaining notes are on the crystal's structure and ground state.", "Another structure of this formula, a measured one (COD 2106908) in space group Pnma, lies 9 meV per atom below the crystal."]}, "run_times": {"this_property": ["r²SCAN+rVV10 single point, 38 runs (12 atoms): from 17 s (60 k-points) to 42 s (64 k-points) on 4 vCPUs (Intel Xeon), summing to 18 min.", "r²SCAN+rVV10 single point, 144 runs: from 6 s (24 atoms, 32 k-points) to 42 s (60 atoms, 12 k-points) on 16 vCPUs, summing to 37 min.", "r²SCAN DFPT permittivity and Born charges with their ground state (12 atoms, 60 k-points, further k-points of its own for the field's response): 17 s on 16 vCPUs (Intel Xeon).", "phonopy, phonon spectrum and thermal properties from given force constants (12 atoms): 5 s on 4 vCPUs (AMD EPYC).", "phonopy, phonon spectrum and thermal properties from given force constants (12 atoms): 36 s on 1 vCPU (Intel Xeon).", "phonopy, phonon density of states from given force constants (12 atoms): 14 s on 1 vCPU (Intel Xeon).", "phonopy, phonon dispersion from given force constants (12 atoms): 1 s on 1 vCPU (Intel Xeon).", "Together these used 11 vCPU-hours."]}}